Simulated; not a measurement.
{"formula": "Cs4NaPu3O12", "space_group": "Im-3m", "property": "relaxed structure and formation energy", "method": {"name": "r²SCAN", "program": "dft", "known_error": "On compounds of Pa to Cm in our tests, with or without rVV10, it missed over 50 measured formation enthalpies by 0.07 to 0.08 eV per atom and 147 volumes by 2.2% on average."}, "notes": ["A learned potential took the relaxation's first steps, and DFT finished it. No distortion of lower symmetry was looked for, except any that an order of spins or orbitals brings, so the crystal may be unstable against one.", "The values with spin–orbit coupling rest on a further run, with no atom moved and the spins started along c. All the others leave it out. With Pa to Cm we haven't tested the coupling's effect on the formation energy against measurement, and it can differ much between functionals and between programs.", "The hull is built from a list of measured and predicted phases of these elements, in the same method. Most of those were relaxed by a learned potential and then loosely by DFT, which in a few left the potential's cell as it was.", "In our tests the cohesive energies of Th to Cm missed by up to 1 eV per atom.", "The density takes Pu's mass number as 244.", "A label such as O1 counts that element's sites, in the structure's order.", "The formation energy is relative to bcc Cs, bcc Na, distorted δ-Pu (not its usual form, antiferromagnetic in r²SCAN, unlike the real metal) and O₂ molecules.", "Our list of phases has no other structure of this formula, so none was compared.", "A partly filled 5f shell has several states in r²SCAN, and a calculation can end in one that is up to 0.1 eV per atom above the lowest, with another gap and another ranking of the magnetic orders.", "The moments on plutonium are the spins alone, without the orbital moment, which opposes the spin and is usually as large or larger. The real moments on plutonium, and their order, may be quite different, or they may vanish.", "Plutonium has no stable isotope, so this crystal is radioactive.", "With spin–orbit coupling a gap in r²SCAN is usually too narrow, so it needn't be nearer the real one than the gap without.", "r²SCAN can choose the wrong magnetic order, or give one to a crystal that really has none."], "caution": "Some of these results are doubtful; see the notes after them.", "values": {"formation_energy_eV_per_atom": -2.443, "energy_above_hull_meV_per_atom": 2, "cohesive_energy_eV_per_atom": 4.82, "band_gap_eV": 0.62, "gap_is_direct": false, "least_direct_gap_eV": 0.7, "density_g_per_cm3": 7.13, "volume_Å3_per_atom": 17.22, "magnetic_order": "ferrimagnetic", "kind_of_order_is_decided_in_this_method": false, "net_moment_μB_per_formula_unit": 3.0, "formation_energy_with_spin_orbit_eV_per_atom": -2.512, "band_gap_with_spin_orbit_eV": 0.51, "dimensions_of_bonding": 3, "is_polar": false, "nearest_neighbours_Å": {"Pu–O": 1.84, "Na–O": 2.57, "Cs–O": 3.12}, "neighbours": {"Cs": "12 O (6 at 3.12 and 6 at 3.14 Å) [CsO₁₂ cuboctahedron]", "Na": "6 O at 2.57 Å [NaO₆ octahedron]", "Pu": "6 O (2 at 1.84 and 4 at 2.21 Å, the nearest two 180° apart) [PuO₆ octahedron, uneven bonds]", "O1": "2 Pu at 2.21 Å (180° apart) and 4 Cs at 3.12 Å", "O2": "1 Pu at 1.84 Å, 1 Na at 2.57 Å and 4 Cs at 3.14 Å"}, "shortest_distances_of_other_pairs_Å": {"Cs–Na": 3.82, "Cs–Pu": 3.82}, "lowest_mixture_of_other_formulas": [{"formula": "Cs2PuO4", "space_group": "I4/mmm", "share_of_atoms": 0.525, "formation_energy_eV_per_atom": -2.454, "structure_is_from": "the Materials Project"}, {"formula": "CsPuO4", "space_group": "P2_1/c", "share_of_atoms": 0.3, "formation_energy_eV_per_atom": -2.418, "structure_is_by_analogy": true}, {"formula": "Na2PuO4", "space_group": "Pbam", "share_of_atoms": 0.175, "formation_energy_eV_per_atom": -2.465, "structure_is_by_analogy": true}], "energy_above_that_mixture_meV_per_atom": 2}, "structure": {"cell": {"a": 8.832}, "sites": [["Cs", "8c", 0.25, 0.25, 0.25], ["Na", "2a", 0, 0, 0], ["Pu", "6b", 0, 0.5, 0.5], ["O", "12d", 0.25, 0, 0.5], ["O", "12e", 0.2912, 0, 0]], "relaxed_in": "r²SCAN", "before_relaxation": {"source": "a calculated one from the Alexandria database", "space_group": "Im-3m", "cell": {"a": 8.898}, "sites": [["Cs", "8c", 0.25, 0.25, 0.25], ["Na", "2a", 0, 0, 0], ["Pu", "6b", 0, 0.5, 0.5], ["O", "12d", 0.25, 0, 0.5], ["O", "12e", 0.2895, 0, 0]]}}, "notes_on_the_results": {"notes": ["Through its 6 O, Na shares corners with 6 Pu. Through its 6 O, Pu shares corners with 2 Na and 4 Pu (Pu–O–Pu 180°). That count leaves out Cs.", "The magnetic order is undecided, since the lowest states are too close to rank with confidence.", "A distortion to a lower symmetry strains the crystal by up to 0.5% and shifts atoms by up to 0.10 Å, which is averaged out in the structure that is given. Before that averaging, 2/3 of Pu has 6 O (2 at 1.83, 2 at 2.20 and 2 at 2.31 Å) and 1/3 has 6 O (2 at 1.86 and 4 at 2.12 Å).", "The band gap is indirect, from N to Γ. Both edges of the gap belong to the majority spin. The least direct gap within one spin lies at Γ. r²SCAN puts the filled 5f levels of plutonium too high and the empty ones too low, so the real gap may be much wider than r²SCAN's, as it was by 1.5 to 2 eV in our tests of three dioxides.", "Spin–orbit coupling changes the gap by at most a third, and on average narrows the direct gaps by under a third of the least one, so the bands are taken not to be inverted by it."]}, "run_times": {"relaxation_and_ground_state": ["The learned potential PET-OMat, first guess at the structure, which DFT may not use (20 atoms): 9 s on 4 vCPUs (AMD EPYC).", "r²SCAN single point, 16 runs (20 atoms): from 21 s (4×4×4 k-mesh, light settings) to 5.4 min (4×4×4 k-mesh, spin-polarised, light settings) on 4 vCPUs (Intel Xeon), summing to 25 min.", "r²SCAN single point, 28 runs (spin-polarised): from 9 s to 7.1 min (both of those: 40 atoms, 32 k-points, light settings) on 16 vCPUs, summing to 42 min.", "r²SCAN relaxation, 5 runs (spin-polarised): from 45 s (20 atoms, 256 k-points, 2 steps) to 3.3 min (20 atoms, 5×5×5 k-mesh, 10 steps) on 16 vCPUs, summing to 11 min.", "r²SCAN single point with band energies, 3 runs (20 atoms, spin-polarised): from 59 s (36 k-points, bands at 14 k-points) to 2.5 min (105 k-points, bands at 137 k-points) on 16 vCPUs (Intel Xeon), summing to 5.6 min.", "r²SCAN+SOC single point with band energies, 2 runs (20 atoms, 36 k-points): 2.2 min (bands at 14 k-points) and 19 min (with a search for the band edges over many further k-points) on 16 vCPUs.", "Together these used 23 vCPU-hours."]}}